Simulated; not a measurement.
{"formula": "ZrH2I6", "space_group": "C2/c", "property": "relaxed structure and formation energy", "method": {"name": "r²SCAN+rVV10", "program": "our DFT code", "known_error": "On molecular and organic crystals with hydrogen in our tests, none with a Hubbard U, it put 14 formation energies 0.1 eV per atom below their measured enthalpies, and made volumes 5% too small, on average. Its competing phases and elements may have used any of our builds. Put on one zero, their energies agreed within 0.13 meV per atom in nine of ten, but about one magnetic run in fifty ended in another state."}, "notes": ["The values with spin–orbit coupling rest on a further run, with no atom moved. All the others leave it out. In our tests on six compounds, our DFT code and VASP differed by 0.01 eV per atom on average in the coupling's effect on the formation energy.", "The hull is built from a list of measured and predicted phases of these elements, in the same method. Most of those were relaxed by a learned potential and then loosely by DFT, which in a few left the potential's cell as it was.", "In our tests the cohesive energies of 22 transition metals missed by 0.4 eV per atom on average, and a compound carries its elements' errors in proportion.", "The formation energy leaves out zero-point energy, which matters with so much hydrogen.", "A label such as I1 counts that element's sites, in the structure's order.", "Our list of phases has no other structure of this formula, so none was compared.", "The gap of a halide in r²SCAN+rVV10 is typically 25 to 35% too narrow, by our tests.", "With spin–orbit coupling a gap in r²SCAN+rVV10 is usually too narrow, so it needn't be nearer the real one than the gap without."], "structure": {"cell": {"a": 14.295, "b": 12.658, "c": 7.053, "beta": 96.72}, "sites": [["Zr", "4e", 0, 0.1054, 0.25], ["H", "8f", 0.127, 0.4783, 0.4465], ["I", "8f", 0.1151, 0.0739, 0.6085], ["I", "8f", 0.1222, 0.2465, 0.1223], ["I", "8f", 0.1309, 0.4058, 0.6404]], "relaxed_in": "r²SCAN+rVV10", "before_relaxation": {"source": "a calculated one from the Alexandria database", "space_group": "C2/c", "cell": {"a": 15.86, "b": 13.767, "c": 7.111, "beta": 92.95}, "sites": [["Zr", "4e", 0, 0.0995, 0.25], ["H", "8f", 0.1385, 0.4776, 0.4567], ["I", "8f", 0.1027, 0.0674, 0.5918], ["I", "8f", 0.1126, 0.229, 0.1149], ["I", "8f", 0.1371, 0.4079, 0.646]]}}, "values": {"formation_energy_eV_per_atom": -0.572, "energy_above_hull_meV_per_atom": 19, "cohesive_energy_eV_per_atom": 2.72, "band_gap_eV": 1.96, "gap_is_direct": false, "least_direct_gap_eV": 2.02, "density_g_per_cm3": 4.48, "volume_Å3_per_atom": 35.2, "magnetic_order": "none", "formation_energy_with_spin_orbit_eV_per_atom": -0.558, "band_gap_with_spin_orbit_eV": 1.79, "least_direct_gap_with_spin_orbit_eV": 1.81, "dimensions_of_bonding": 1, "is_polar": false, "nearest_neighbours_Å": {"H–I": 1.64, "Zr–I": 2.72}, "neighbours": {"Zr": "6 I (2 at 2.72, 2 at 2.88 and 2 at 3.04 Å) [ZrI₆ octahedron, uneven bonds, angles 83 to 98°]", "H": "1 I at 1.64 Å, facing 1 I at 2.62 Å (I–H···I 177°)", "I1": "2 Zr at 2.88 and 3.04 Å (97° apart)", "I2": "1 Zr at 2.72 Å", "I3": "1 H at 1.64 Å"}, "lowest_mixture_of_other_formulas": [{"formula": "ZrI4", "space_group": "P2/c", "share_of_atoms": 0.556, "formation_energy_eV_per_atom": -1.061, "structure_is_from": "the Materials Project"}, {"formula": "H2", "space_group": "I4/mmm", "share_of_atoms": 0.222, "formation_energy_eV_per_atom": -0.004, "structure_is_from": "the Materials Project"}, {"formula": "I2", "share_of_atoms": 0.222}], "energy_above_that_mixture_meV_per_atom": 19}, "notes_on_the_results": {"notes": ["DFT reaches this structure both by itself and after a learned potential has taken the relaxation's first steps. No distortion of lower symmetry was looked for, except any that an order of spins or orbitals brings, so the crystal may be unstable against one.", "Through its 6 I, Zr shares edges with 2 Zr.", "The strongest bonds, judged by their lengths, form chains and separate HI groups, and the shortest contact between those is H–I at 2.62 Å. That joins two of one kind of part, and not parts of different kinds. Between atoms other than H it is I–I at 3.97 Å.", "The formation energy is relative to ω-Zr (lower in r²SCAN+rVV10 than its usual form), H₂ molecules and solid I₂.", "No moments survive from a start with parallel spins.", "The band gap is indirect, from the zone-boundary point k = (1, 0, 0) to the zone-boundary point k = (0.5, 0.5, −0.5). The least direct gap lies at the zone-boundary point k = (1, 0, 0). Here k is in the reciprocal axes of the conventional cell."]}, "run_times": {"relaxation_and_ground_state": ["The learned potential PET-MAD, first guess at the structure, which DFT may not use (18 atoms): 10 s on 4 vCPUs (AMD EPYC).", "Our DFT code, r²SCAN+rVV10 single point, 2 runs (18 atoms, 16 k-points, spin-polarised): 6 to 24 s each on 16 vCPUs.", "Our DFT code, r²SCAN+rVV10 single point (18 atoms, 12 k-points): 17 s on 4 vCPUs (Intel Xeon).", "Our DFT code, r²SCAN+rVV10 relaxation, 5 runs (18 atoms): from 8 s (8 k-points, 8 steps) to 19 s (64 k-points, 2 steps) on 16 vCPUs, summing to 61 s.", "Our DFT code, r²SCAN+rVV10 single point with band energies, 2 runs (18 atoms, 16 k-points): 9 s (bands at 47 k-points) and 37 s (bands at 58 k-points) on 16 vCPUs.", "Our DFT code, r²SCAN+rVV10+SOC single point with band energies, 2 runs (18 atoms, 12 k-points): 34 s (bands at 10 k-points) and 45 s (with a search for the band edges over many further k-points) on 16 vCPUs (Intel Xeon).", "Together these used 59 vCPU-minutes."]}}